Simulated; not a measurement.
{"guest": "Mg", "face": "TiSi(210)", "about": "Mg in place of Ti, from the face inwards. That bears on whether it gathers at the face of a growing film of TiSi, or is buried in it. The face was cut from the crystal with a = 6.52, b = 3.63, c = 4.99 Å, with Si and Ti outermost.", "method": "Plane-wave PAW DFT in VASP 6.6.1, with its usual datasets at 450 eV. rev-vdW-DF2 made the structures, from the proposals of the learned potential PET-MAD. RPBE, BEEF-vdW and r²SCAN+rVV10 are single points on those, with all lengths scaled to each one's own lattice. The face is an ideal one, in a small cell with no other defect, and energies are electronic unless they say otherwise. The slab is Ti40Si40, 10.6 Å thick with its lowest 24 atoms held, in a cell of 0.97 nm² by 24 Å. Its k-mesh is 2×2 shifted for structures and 3×4 shifted for energies, which are extrapolated from a Gaussian smearing of 0.2 eV, and have a dipole correction. The slab's runs have no spin, and each state was tested for a magnet from one start in rev-vdW-DF2. Against rev-vdW-DF2's, lengths are +1.0% in RPBE, +0.1% in BEEF-vdW, -0.2% in r²SCAN+rVV10. The guest is counted from solid Mg, and the atom that it replaces from solid Ti, which needn't be in equilibrium with this compound.", "search": "One Ti atom was replaced in each of 4 of its planes. At each site, PET-MAD relaxed 32 starts up to 1.5 Å off the site, and DFT the lowest one or two that stayed within 2.4 Å of it and left the other atoms on theirs. Any structure in which whole planes of the film had slid was set aside, even if lower, since these values are for the unfaulted film. The guest may be lower between the atoms, on top of the face, or where a neighbour has filled the site, none of which is sought here, and nor is any barrier.", "known_errors": ["Our check against measurements, mostly quoted ones, had only lone atoms in pure metals, with no halogen and only two on a lattice site. It added the interstitials' zero-point energies. For the deepest H's energy against the enthalpy of solution in the bulk, in 14 cases (H), rev-vdW-DF2 was off by a mean 0.11 eV (24% of their mean size), and by 21% in the changes between them, which met our mark. The first figure is 42% in RPBE, 52% in BEEF-vdW and 23% in r²SCAN+rVV10. For the face's state against the deepest, beside the enthalpy of segregation, in 15 cases (C, S, Si and H), rev-vdW-DF2 was off by a mean 0.29 eV (23% of their mean size), and by 56% in the changes between them, which missed our mark. The first figure is 25% in RPBE, 25% in BEEF-vdW and 30% in r²SCAN+rVV10. Those on a lattice site were off by 0.70 eV (50%) and 0.75 eV (79%), against measurements that we had marked beforehand as weak.", "In random samples, the differences between a case's states and tops moved by a mean 0.01 eV (1% of their mean size) and at most 0.10 eV, in 174 cases, with two more k-points each way in rev-vdW-DF2. Lone atoms' formation energies then moved by a mean 0.01 eV (1% of their mean size) and at most 0.14 eV, in 171 cases. The Bader charges' grid wasn't tested.", "Our DFT code, a second code with its own datasets, differed on the energies between states and tops by a mean 0.02 eV (1% of their mean size) and at most 0.14 eV, in 122 cases, and in r²SCAN+rVV10 by a mean 0.02 eV (1% of their mean size) and at most 0.15 eV, in 122 cases. It didn't repeat the formation energies.", "On lattice sites, a larger slab moved those differences in rev-vdW-DF2 by a mean 0.11 eV (13% of their mean size) and at most 0.53 eV, in 18 cases, and the formation energies by a mean 0.09 eV (5% of their mean size) and at most 0.59 eV, in 20 cases.", "Between the atoms, a larger slab moved those differences in rev-vdW-DF2 by a mean 0.08 eV (4% of their mean size) and at most 0.37 eV, in 9 cases, and the formation energies by a mean 0.05 eV (4% of their mean size) and at most 0.20 eV, in 9 cases.", "With three times the starts, on the same potential, 1 of 119 states and 1 of 15 tops were new or over 0.05 eV lower."], "sites": [{"site_under_the_outermost_atoms_Å": 0.4, "the_guest_lies": "in the site", "formation_energy_eV": {"rev-vdW-DF2": 0.79, "RPBE": 0.91, "BEEF-vdW": 0.89, "r²SCAN+rVV10": 0.9, "range": "0.12 eV, 14% of their mean size", "signs": "agree"}, "energy_over_that_at_5.1_Å_eV": {"rev-vdW-DF2": -1.51, "RPBE": -1.36, "BEEF-vdW": -1.46, "r²SCAN+rVV10": -1.55, "range": "0.19 eV, 13% of their mean size", "signs": "agree"}, "in_rev-vdW-DF2": {"move_off_the_site_Å": 0.33, "height_over_the_clean_face's_outermost_atoms_Å": -0.1, "nearest_neighbours_Å": {"Si": [2.61, 2.63, 2.72, 2.73, 2.74]}, "bader_charge_e": 1.46, "largest_move_of_a_film_atom_Å": 0.1, "it_and_its_neighbours_Å": "Mg 0.00 0.00 -0.10; Si -1.64 1.93 -0.74; Si 2.42 1.03 0.02; Si -1.60 -2.20 0.00; Si 0.88 -0.92 -2.51; Si 0.69 -2.59 -0.69"}}, {"site_under_the_outermost_atoms_Å": 0.8, "the_guest_lies": "in the site", "formation_energy_eV": {"rev-vdW-DF2": 1.34, "RPBE": 1.4, "BEEF-vdW": 1.42, "r²SCAN+rVV10": 1.49, "range": "0.15 eV, 11% of their mean size", "signs": "agree"}, "energy_over_that_at_5.1_Å_eV": {"rev-vdW-DF2": -0.96, "RPBE": -0.86, "BEEF-vdW": -0.93, "r²SCAN+rVV10": -0.97, "range": "0.11 eV, 12% of their mean size", "signs": "agree"}, "in_rev-vdW-DF2": {"move_off_the_site_Å": 0.31, "height_over_the_clean_face's_outermost_atoms_Å": -0.53, "nearest_neighbours_Å": {"Si": [2.66, 2.66, 2.67, 2.78, 2.79, 2.98], "Ti": [3.15, 3.18, 3.24]}, "bader_charge_e": 1.48, "largest_move_of_a_film_atom_Å": 0.17, "it_and_its_neighbours_Å": "Mg 0.00 0.00 -0.53; Si 2.65 0.00 -0.65; Si -0.66 2.50 0.09; Si -2.36 -1.22 -0.74; Si 0.11 -0.04 -3.30; Si 1.71 -2.13 0.04; Si -2.11 0.44 -2.59; Ti -0.65 -3.08 -0.42; Ti 2.01 2.47 -0.39; Ti -2.93 1.37 -0.43"}}, {"site_under_the_outermost_atoms_Å": 3.1, "the_guest_lies": "in the site", "formation_energy_eV": {"rev-vdW-DF2": 2.12, "RPBE": 2.09, "BEEF-vdW": 2.18, "r²SCAN+rVV10": 2.26, "range": "0.17 eV, 8% of their mean size", "signs": "agree"}, "energy_over_that_at_5.1_Å_eV": {"rev-vdW-DF2": -0.18, "RPBE": -0.17, "BEEF-vdW": -0.17, "r²SCAN+rVV10": -0.2, "range": "0.03 eV, 17% of their mean size", "signs": "agree"}, "in_rev-vdW-DF2": {"move_off_the_site_Å": 0.12, "height_over_the_clean_face's_outermost_atoms_Å": -3.03, "nearest_neighbours_Å": {"Si": [2.61, 2.62, 2.66, 2.71, 2.73, 2.82, 2.88], "Ti": [2.98, 3.17]}, "bader_charge_e": 1.52, "largest_move_of_a_film_atom_Å": 0.17, "it_and_its_neighbours_Å": "Mg 0.00 0.00 -3.03; Si -0.59 2.49 -2.50; Si -2.24 -1.31 -3.37; Si 2.64 0.04 -3.33; Si 1.73 -2.04 -2.53; Si 0.16 -0.05 -5.76; Si 0.28 -1.23 -0.51; Si -2.06 0.47 -4.98; Ti -0.32 1.24 -0.34; Ti -2.88 1.28 -2.65"}}, {"site_under_the_outermost_atoms_Å": 5.1, "the_guest_lies": "in the site", "formation_energy_eV": {"rev-vdW-DF2": 2.3, "RPBE": 2.27, "BEEF-vdW": 2.35, "r²SCAN+rVV10": 2.46, "range": "0.19 eV, 8% of their mean size", "signs": "agree"}, "in_rev-vdW-DF2": {"move_off_the_site_Å": 0.06, "height_over_the_clean_face's_outermost_atoms_Å": -5.12, "nearest_neighbours_Å": {"Si": [2.57, 2.62, 2.63, 2.64, 2.65, 2.78, 2.83]}, "bader_charge_e": 1.53, "largest_move_of_a_film_atom_Å": 0.1, "it_and_its_neighbours_Å": "Mg 0.00 0.00 -5.12; Si -1.62 1.90 -5.76; Si -1.54 -2.11 -4.97; Si 0.88 -0.89 -7.43; Si 2.40 1.08 -4.93; Si -0.06 -0.08 -2.48; Si 0.69 -2.62 -5.74; Si 0.86 1.99 -3.30"}}], "run_times": ["rev-vdW-DF2 single points on a crystal at several volumes in VASP, 3 runs (2 to 8 atoms): 495 to 549 s each on 16 vCPUs (AMD EPYC, Intel Xeon).", "RPBE single points on a crystal at several volumes in VASP, 3 runs (2 to 8 atoms): 32 to 211 s each on 16 vCPUs (AMD EPYC, Intel Xeon).", "BEEF-vdW single points on a crystal at several volumes in VASP, 3 runs (2 to 8 atoms): 449 to 566 s each on 16 vCPUs (AMD EPYC, Intel Xeon).", "r²SCAN+rVV10 single points on a crystal at several volumes in VASP, 3 runs (2 to 8 atoms): 160 to 863 s each on 16 vCPUs (AMD EPYC).", "a search with the learned potential PET-MAD, 5 runs (80 atoms): 35 to 83 s each on 16 vCPUs (AMD EPYC, Intel Xeon).", "rev-vdW-DF2 relaxation of a slab in VASP, with the learned potential PET-MAD choosing the steps, 6 runs (80 atoms): 718 to 1,068 s each on 16 vCPUs (AMD EPYC, Intel Xeon).", "rev-vdW-DF2 single point on a slab in VASP, with Bader's charges by critic2, 5 runs (80 atoms): 1,077 to 4,116 s each on 16 vCPUs (AMD EPYC, Intel Xeon).", "RPBE, BEEF-vdW and r²SCAN+rVV10 single points on a slab in VASP, 5 runs (80 atoms): 4,207 to 6,242 s each on 16 vCPUs (AMD EPYC, Intel Xeon).", "rev-vdW-DF2 test for spin in VASP, 5 runs (80 atoms): 1,190 to 4,654 s each on 16 vCPUs (AMD EPYC, Intel Xeon)."]}